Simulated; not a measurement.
{"subject": "Diffusion of As along the Σ11 (113)[1-10] symmetric tilt boundary of Cu (fcc)", "series": ["Solutes and the host's own atoms diffusing along the Σ11 (113)[1-10] symmetric tilt boundary of Cu (fcc), in which the moving element changes", "Diffusion of As along grain boundaries of Cu (fcc), in which the boundary changes", "Diffusion of As along the Σ11 (113)[1-10] symmetric tilt boundary of metals, in which the host changes"], "method": "Plane-wave PAW r²SCAN, at a cutoff of 450 eV, with no spin–orbit coupling, zero-point energy, tunnelling or entropy. The periodic cell has 176 sites and one defect, 9.8 Å from its images. Its size is fixed, as are the atoms at its second boundary, 12.0 Å away. The perfect crystal's cell has 108 sites, and meshes that are about as dense. A learned potential proposed the defect's forms and the hops between them, some of several atoms at once, within about 4.5 Å of the boundary. An optimiser of ours then relaxed on r²SCAN's forces the forms that might be lowest, and the forms and saddles of the lowest routes, aiming at 0.03 eV/Å, on 4 k-points and with a Gaussian smearing of 0.25 eV. Those runs had no spin. Hops in which atoms pass from site to site in a ring round the cell were left out. Each relaxed hop was traced from end to end, in steps that move no atom by more than about 1 Å, so a short one may have no points but its ends and its top. No frequencies were calculated. Each energy is a single point on 30 k-points, with a search for lower electronic states, extrapolated from a smearing of 0.15 eV. There the program solves a few k-points and interpolates to the rest, and the search's trials take a coarser mesh. The other methods are such single points on r²SCAN's deciding structures, on 30 k-points, scaled to their own volume of Cu: PBEsol (360 eV, lengths × 0.9964) and RPBE (360 eV, lengths × 1.0269). Lengths, charges and moments are r²SCAN's. A route is a chain of hops that carries As on without end, at least partly along the named direction, and its migration barrier is its highest point over that defect's lowest form. A guest and its vacancy or extra atom travel together, within about half the cell's width, so routes on which they part are left out. Each activation energy counts from the lowest state in its own cell, so where the boundary binds the mover it can have a higher one than the crystal and still carry more. An activation energy adds the cost of forming that defect from the lowest state of As in the same cell, with the host's atoms taken from or given to the perfect crystal.", "known_errors": "In random cases without a gap, a second search, twice as hard and on another potential, changed the easiest direction's value by 0.03 eV on average (2% of the mean value), and by over 0.1 eV in 4 of 32, and the other direction's by 0.02 eV on average (1% of the mean value), and by over 0.1 eV in 3 of 32. In tests, mostly of metals' grain boundaries, a new search in a cell of about twice the area changed the easiest direction's value by 0.15 eV on average (8% of the mean value), and by over 0.1 eV in 7 of 12, and the other direction's by 0.13 eV on average (6% of the mean value), and by over 0.1 eV in 3 of 11. One ordered boundary or interface at 0 K isn't a real one, which is more disordered and has many routes.", "lab_check": "This sort missed its lab check, of activation energies in metals. Differences between guests in one metal were off by 0.41 eV, or 148% of their measured size. Differences between metals' self-diffusion were off by 0.50 eV, or 54% of their measured size. Most guests' measurements are of the triple product, which includes segregation, and were compared with the route's top over the guest in the perfect crystal. The median of three of our higher-energy boundaries stood for a polycrystal. Each was taken in its easiest direction, though a real polycrystal needs the harder ones too.", "clean_boundary": {"method": "r²SCAN", "crystal": "fcc", "sigma": 11, "disorientation_deg": 50.48, "energy_J_m2": 0.348, "excess_volume_A": 0.14, "work_of_separation_J_m2": 3.36, "roomiest_hole_radius_A": 1.92, "roomiest_hole_radius_in_the_bulk_A": 1.79, "repeat_in_coincidence_cells": 1, "found_by": "A search of 2,376 trials on interatomic potentials, ranked by the learned PET-MAD, varied the grains' slide, the boundary's number of atoms and its repeat, at the crystal's composition. r²SCAN relaxed the lowest candidates, and this is the lowest of those that ended soundly, or the simplest that ties with it."}, "in_the_perfect_crystal": [{"defect": "As on a site", "searched": {"PET-MAD": {"starts": 5, "forms": 1}, "r²SCAN": {"forms": 1}}, "forms": [{"form": "A", "As": {"neighbours_A": {"Cu": [2.56, 2.57, 2.57, 2.57, 2.57, 2.57, 2.57, 2.57, 2.57, 2.57, 2.57, 2.57]}, "next_atom_beyond_those_A": 3.6, "Voronoi_volume_A3": 12.0, "from_the_nearest_Cu_site_A": 0.0, "Bader_charge_e": -0.37}, "over_the_lowest_form_eV": {"r²SCAN": 0.0}}], "lowest_form_over_the_lowest_state_of_As_here_eV": {"r²SCAN": 0.0, "PBEsol": 0.0, "RPBE": 0.0}}, {"defect": "As in place of Cu, with one Cu vacancy", "searched": {"PET-MAD": {"starts": 20, "forms": 5, "paths": 10}, "r²SCAN": {"forms": 1, "paths": 2, "further_tops_looked_at": 1}}, "forms": [{"form": "A", "As": {"neighbours_A": {"Cu": [2.51, 2.51, 2.51, 2.51, 2.56, 2.56, 2.6, 2.6, 2.6, 2.6, 2.61]}, "next_atom_beyond_those_A": 3.53, "Voronoi_volume_A3": 12.9, "from_the_nearest_Cu_site_A": 0.09, "Bader_charge_e": -0.37}, "emptiest_Cu_site_before_it_was_emptied": {"neighbours_A": {"Cu": [2.53, 2.53, 2.53, 2.53, 2.53, 2.53, 2.53, 2.53, 2.53, 2.53, 2.53, 2.53]}, "next_atom_beyond_those_A": 3.58, "Voronoi_volume_A3": 11.4}, "nearest_atom_to_that_site_now_A": 2.44, "As_to_that_A": 2.44, "over_the_lowest_form_eV": {"r²SCAN": 0.0}}], "lowest_form_over_the_lowest_state_of_As_here_eV": {"r²SCAN": 0.84, "PBEsol": 0.96, "RPBE": 0.75}, "main_hops": [{"hop": 1, "between_forms": ["A", "A"], "atoms_that_move_A": [["As", 2.36]], "As_at_the_top": {"neighbours_A": {"Cu": [2.33, 2.33, 2.34, 2.34, 2.77, 2.77, 2.77, 2.78]}, "next_atom_beyond_those_A": 3.34, "Voronoi_volume_A3": 14.7, "Bader_charge_e": -0.25}, "top_over_its_two_ends_eV": {"r²SCAN": [0.58, 0.58]}, "top_over_the_lowest_form_eV": {"r²SCAN": 0.58}}, {"hop": 2, "between_forms": ["A", "A"], "atoms_that_move_A": [["Cu", 2.52]], "Cu_at_the_top": {"neighbours_A": {"Cu": [2.32, 2.35, 2.36, 2.69, 2.7, 2.79, 2.79], "As": [2.33]}, "next_atom_beyond_those_A": 3.29, "Voronoi_volume_A3": 14.6, "Bader_charge_e": 0.12}, "top_over_its_two_ends_eV": {"r²SCAN": [0.8, 0.8]}, "top_over_the_lowest_form_eV": {"r²SCAN": 0.8}}], "lowest_route_in_any_direction": {"hops_in_a_repeat": 4, "repeat_A": 2.53, "highest_hop": 2, "migration_barrier_eV": {"r²SCAN": 0.8, "PBEsol": 0.82, "RPBE": 0.68}}}, {"defect": "As as an interstitial, or on a site beside an interstitial Cu atom", "not_calculated": "The learned potential put this defect's forms, and any routes that it found, over 1 eV above another's."}], "at_the_boundary": [{"defect": "As on a site", "searched": {"PET-MAD": {"starts": 21, "forms": 5}, "r²SCAN": {"forms": 3}}, "forms": [{"form": "A", "As": {"height_A": 1.2, "neighbours_A": {"Cu": [2.4, 2.52, 2.53, 2.54, 2.54, 2.54, 2.57, 2.57, 2.62, 2.65, 2.66]}, "next_atom_beyond_those_A": 3.51, "Voronoi_volume_A3": 12.3, "from_the_nearest_Cu_site_A": 0.01, "Bader_charge_e": -0.36}, "over_the_lowest_form_eV": {"r²SCAN": 0.0}}, {"form": "B", "As": {"height_A": 0.0, "neighbours_A": {"Cu": [2.56, 2.57, 2.59, 2.6, 2.61, 2.61, 2.61, 2.61, 2.62, 2.63, 2.63, 2.63]}, "next_atom_beyond_those_A": 3.62, "Voronoi_volume_A3": 12.7, "from_the_nearest_Cu_site_A": 0.01, "Bader_charge_e": -0.38}, "over_the_lowest_form_eV": {"r²SCAN": 0.04}}], "lowest_form_over_the_lowest_state_of_As_here_eV": {"r²SCAN": 0.0, "PBEsol": 0.0, "RPBE": 0.0}}, {"defect": "As in place of Cu, with one Cu vacancy", "searched": {"PET-MAD": {"starts": 142, "forms": 113, "paths": 225}, "r²SCAN": {"forms": 11, "paths": 12, "further_tops_looked_at": 5}}, "forms": [{"form": "A", "As": {"height_A": 1.21, "neighbours_A": {"Cu": [2.39, 2.47, 2.48, 2.52, 2.55, 2.57, 2.61, 2.61, 2.62, 2.69]}, "next_atom_beyond_those_A": 3.38, "Voronoi_volume_A3": 13.4, "from_the_nearest_Cu_site_A": 0.08, "Bader_charge_e": -0.36}, "emptiest_Cu_site_before_it_was_emptied": {"height_A": 1.19, "neighbours_A": {"Cu": [2.39, 2.49, 2.51, 2.51, 2.51, 2.51, 2.53, 2.53, 2.57, 2.59, 2.59]}, "next_atom_beyond_those_A": 3.48, "Voronoi_volume_A3": 11.8}, "nearest_atom_to_that_site_now_A": 2.25, "As_to_that_A": 2.45, "over_the_lowest_form_eV": {"r²SCAN": 0.0}}, {"form": "B", "As": {"height_A": 0.02, "neighbours_A": {"Cu": [2.53, 2.54, 2.55, 2.58, 2.59, 2.59, 2.61, 2.61, 2.61, 2.62, 2.63]}, "next_atom_beyond_those_A": 3.62, "Voronoi_volume_A3": 13.1, "from_the_nearest_Cu_site_A": 0.05, "Bader_charge_e": -0.4}, "emptiest_Cu_site_before_it_was_emptied": {"height_A": 1.19, "neighbours_A": {"Cu": [2.39, 2.49, 2.51, 2.51, 2.51, 2.51, 2.53, 2.53, 2.57, 2.59, 2.59]}, "next_atom_beyond_those_A": 3.48, "Voronoi_volume_A3": 11.8}, "nearest_atom_to_that_site_now_A": 2.22, "As_to_that_A": 2.54, "over_the_lowest_form_eV": {"r²SCAN": 0.03}}, {"form": "C", "As": {"height_A": 1.0, "neighbours_A": {"Cu": [2.53, 2.55, 2.55, 2.57, 2.58, 2.58, 2.61, 2.61, 2.65, 2.66]}, "next_atom_beyond_those_A": 3.36, "Voronoi_volume_A3": 14.3, "from_the_nearest_Cu_site_A": 0.2, "Bader_charge_e": -0.33}, "emptiest_Cu_site_before_it_was_emptied": {"height_A": 1.19, "neighbours_A": {"Cu": [2.39, 2.49, 2.51, 2.51, 2.51, 2.51, 2.53, 2.53, 2.57, 2.59, 2.59]}, "next_atom_beyond_those_A": 3.48, "Voronoi_volume_A3": 11.8}, "nearest_atom_to_that_site_now_A": 2.19, "As_to_that_A": 2.19, "over_the_lowest_form_eV": {"r²SCAN": 0.05}}, {"form": "D", "As": {"height_A": 0.04, "neighbours_A": {"Cu": [2.51, 2.55, 2.55, 2.56, 2.57, 2.61, 2.61, 2.62, 2.62, 2.63, 2.63]}, "next_atom_beyond_those_A": 3.59, "Voronoi_volume_A3": 13.2, "from_the_nearest_Cu_site_A": 0.05, "Bader_charge_e": -0.4}, "emptiest_Cu_site_before_it_was_emptied": {"height_A": 1.19, "neighbours_A": {"Cu": [2.39, 2.49, 2.51, 2.51, 2.51, 2.51, 2.53, 2.53, 2.57, 2.59, 2.59]}, "next_atom_beyond_those_A": 3.48, "Voronoi_volume_A3": 11.8}, "nearest_atom_to_that_site_now_A": 2.22, "As_to_that_A": 2.54, "over_the_lowest_form_eV": {"r²SCAN": 0.07}}, {"form": "E", "As": {"height_A": 1.16, "neighbours_A": {"Cu": [2.38, 2.51, 2.51, 2.53, 2.56, 2.57, 2.58, 2.6, 2.6, 2.6, 2.69]}, "next_atom_beyond_those_A": 3.51, "Voronoi_volume_A3": 12.3, "from_the_nearest_Cu_site_A": 0.11, "Bader_charge_e": -0.39}, "emptiest_Cu_site_before_it_was_emptied": {"height_A": 1.19, "neighbours_A": {"Cu": [2.39, 2.49, 2.51, 2.51, 2.51, 2.51, 2.53, 2.53, 2.57, 2.59, 2.59]}, "next_atom_beyond_those_A": 3.48, "Voronoi_volume_A3": 11.8}, "nearest_atom_to_that_site_now_A": 2.21, "As_to_that_A": 3.38, "over_the_lowest_form_eV": {"r²SCAN": 0.2}}, {"form": "F", "As": {"height_A": 1.19, "neighbours_A": {"Cu": [2.38, 2.5, 2.5, 2.54, 2.54, 2.55, 2.56, 2.57, 2.68, 2.69]}, "next_atom_beyond_those_A": 3.49, "Voronoi_volume_A3": 13.5, "from_the_nearest_Cu_site_A": 0.05, "Bader_charge_e": -0.35}, "emptiest_Cu_site_before_it_was_emptied": {"height_A": 0.0, "neighbours_A": {"Cu": [2.53, 2.53, 2.57, 2.57, 2.57, 2.57, 2.57, 2.57, 2.59, 2.59, 2.59, 2.59]}, "next_atom_beyond_those_A": 3.6, "Voronoi_volume_A3": 12.1}, "nearest_atom_to_that_site_now_A": 2.5, "As_to_that_A": 2.52, "over_the_lowest_form_eV": {"r²SCAN": 0.28}}, {"form": "G", "As": {"height_A": 1.2, "neighbours_A": {"Cu": [2.4, 2.51, 2.52, 2.53, 2.55, 2.55, 2.57, 2.57, 2.63, 2.64, 2.66]}, "next_atom_beyond_those_A": 3.51, "Voronoi_volume_A3": 12.3, "from_the_nearest_Cu_site_A": 0.02, "Bader_charge_e": -0.36}, "emptiest_Cu_site_before_it_was_emptied": {"height_A": 1.19, "neighbours_A": {"Cu": [2.39, 2.49, 2.51, 2.51, 2.51, 2.51, 2.53, 2.53, 2.57, 2.59, 2.59]}, "next_atom_beyond_those_A": 3.48, "Voronoi_volume_A3": 11.8}, "nearest_atom_to_that_site_now_A": 2.19, "As_to_that_A": 5.01, "over_the_lowest_form_eV": {"r²SCAN": 0.29}}], "lowest_form_over_the_lowest_state_of_As_here_eV": {"r²SCAN": 0.72, "PBEsol": 0.83, "RPBE": 0.63}, "main_hops": [{"hop": 1, "between_forms": ["A", "A"], "atoms_that_move_A": [["As", 2.36]], "As_at_the_top": {"height_A": 1.01, "neighbours_A": {"Cu": [2.37, 2.38, 2.4, 2.41, 2.61, 2.64, 2.67]}, "next_atom_beyond_those_A": 3.0, "Voronoi_volume_A3": 14.3, "Bader_charge_e": -0.33}, "top_over_its_two_ends_eV": {"r²SCAN": [0.18, 0.18]}, "top_over_the_lowest_form_eV": {"r²SCAN": 0.18}}, {"hop": 2, "between_forms": ["E", "A"], "atoms_that_move_A": [["Cu", 2.07]], "Cu_at_the_top": {"height_A": 0.09, "neighbours_A": {"Cu": [2.37, 2.44, 2.57, 2.58, 2.61, 2.89, 2.98], "As": [2.8]}, "next_atom_beyond_those_A": 3.03, "Voronoi_volume_A3": 15.4, "Bader_charge_e": 0.16}, "top_over_its_two_ends_eV": {"r²SCAN": [0.22, 0.42]}, "top_over_the_lowest_form_eV": {"r²SCAN": 0.42}}, {"hop": 3, "between_forms": ["E", "C"], "atoms_that_move_A": [["Cu", 2.55]], "Cu_at_the_top": {"height_A": 1.02, "neighbours_A": {"Cu": [2.37, 2.38, 2.41, 2.54, 2.71, 2.72, 2.8, 2.81], "As": [2.42]}, "next_atom_beyond_those_A": 3.28, "Voronoi_volume_A3": 14.3, "Bader_charge_e": 0.1}, "top_over_its_two_ends_eV": {"r²SCAN": [0.3, 0.45]}, "top_over_the_lowest_form_eV": {"r²SCAN": 0.5}}, {"hop": 4, "between_forms": ["F", "D"], "atoms_that_move_A": [["As", 2.49]], "As_at_the_top": {"height_A": 0.6, "neighbours_A": {"Cu": [2.26, 2.31, 2.46, 2.5, 2.58]}, "next_atom_beyond_those_A": 2.9, "Voronoi_volume_A3": 15.4, "Bader_charge_e": -0.25}, "top_over_its_two_ends_eV": {"r²SCAN": [0.47, 0.68]}, "top_over_the_lowest_form_eV": {"r²SCAN": 0.75}}, {"hop": 5, "between_forms": ["A", "one that isn't listed"], "atoms_that_move_A": [["Cu", 2.47]], "Cu_at_the_top": {"height_A": 1.64, "neighbours_A": {"Cu": [2.32, 2.37, 2.38], "As": [2.35]}, "next_atom_beyond_those_A": 2.73, "Voronoi_volume_A3": 14.7, "Bader_charge_e": 0.11}, "top_over_the_lowest_form_eV": {"r²SCAN": 0.76}}, {"hop": 6, "between_forms": ["one that isn't listed", "D"], "atoms_that_move_A": [["Cu", 2.46]], "Cu_at_the_top": {"height_A": 1.67, "neighbours_A": {"Cu": [2.33, 2.36, 2.36], "As": [2.35]}, "next_atom_beyond_those_A": 2.75, "Voronoi_volume_A3": 14.7, "Bader_charge_e": 0.12}, "top_over_the_lowest_form_eV": {"r²SCAN": 0.78}}, {"hop": 7, "between_forms": ["one that isn't listed", "C"], "atoms_that_move_A": [["Cu", 2.6]], "Cu_at_the_top": {"height_A": 0.73, "neighbours_A": {"Cu": [2.33, 2.34, 2.53, 2.59, 2.59, 2.61], "As": [2.34]}, "next_atom_beyond_those_A": 3.14, "Voronoi_volume_A3": 14.8, "Bader_charge_e": 0.11}, "top_over_the_lowest_form_eV": {"r²SCAN": 0.8}}, {"hop": 8, "between_forms": ["G", "F"], "atoms_that_move_A": [["Cu", 2.54]], "Cu_at_the_top": {"height_A": 0.67, "neighbours_A": {"Cu": [2.34, 2.34, 2.35, 2.5, 2.51, 2.59, 2.63]}, "next_atom_beyond_those_A": 3.11, "Voronoi_volume_A3": 14.7, "Bader_charge_e": 0.05}, "top_over_its_two_ends_eV": {"r²SCAN": [0.56, 0.57]}, "top_over_the_lowest_form_eV": {"r²SCAN": 0.85}}], "lowest_route_along_[1-10]": {"hops_in_a_repeat": 5, "repeat_A": {"[1-10]": 2.53, "[33-2]": 0.0}, "highest_hop": 3, "migration_barrier_eV": {"r²SCAN": 0.5, "PBEsol": 0.49, "RPBE": 0.42}}, "lowest_route_along_[33-2]": {"hops_in_a_repeat": 11, "repeat_A": {"[1-10]": 1.26, "[33-2]": 4.19}, "highest_hop": 8, "migration_barrier_eV": {"r²SCAN": 0.85, "PBEsol": 0.87, "RPBE": 0.73}}}, {"defect": "As as an interstitial, or on a site beside an interstitial Cu atom", "not_calculated": "The learned potential put this defect's forms, and any routes that it found, over 1 eV above another's."}], "result": {"in the perfect crystal": {"carried_in_r²SCAN_by": "As in place of Cu, with one Cu vacancy", "activation_energy_eV": {"r²SCAN": 1.64, "PBEsol": 1.78, "RPBE": 1.43}}, "along [1-10]": {"carried_in_r²SCAN_by": "As in place of Cu, with one Cu vacancy", "activation_energy_eV": {"r²SCAN": 1.22, "PBEsol": 1.32, "RPBE": 1.05}}, "along [33-2]": {"carried_in_r²SCAN_by": "As in place of Cu, with one Cu vacancy", "activation_energy_eV": {"r²SCAN": 1.57, "PBEsol": 1.7, "RPBE": 1.35}}, "segregation_energy_eV_negative_if_bound": {"r²SCAN": -0.24, "PBEsol": -0.24, "RPBE": -0.19}, "easiest_top_over_the_lowest_state_in_the_perfect_crystal_eV": {"r²SCAN": 0.98, "PBEsol": 1.08, "RPBE": 0.86}, "easiest_direction_less_the_perfect_crystal_eV": {"r²SCAN": -0.42, "PBEsol": -0.46, "RPBE": -0.38}, "agreement": "The methods agree on the sign. In r²SCAN, PBEsol and RPBE the activation energy is lower along the boundary. They span 0.08 eV, or 17% of the largest.", "with_the_segregation_energy_counted": {"about": "That difference plus the segregation energy is the change in the activation energy of the flux of As, while it's dilute and in equilibrium with the perfect crystal. A strongly bound one soon fills its sites, and then gains less.", "easiest_direction_less_the_perfect_crystal_eV": {"r²SCAN": -0.66, "PBEsol": -0.7, "RPBE": -0.57}, "agreement": "The methods agree on the sign. In r²SCAN, PBEsol and RPBE that flux has a lower activation energy along the boundary. They span 0.13 eV, or 19% of the largest."}, "log10_rates": {"about": "The common logarithm of (kT/h) exp(−E/kT), per second, with that activation energy as E. The prefactor is assumed, and entropies and correlation are left out, so it may be off by a few powers of ten.", "at_100_C": {"easiest direction": {"r²SCAN": -3.6, "PBEsol": -4.9, "RPBE": -1.3, "spread": 3.6}, "perfect crystal": {"r²SCAN": -9.3, "PBEsol": -11.2, "RPBE": -6.4, "spread": 4.8}}, "at_400_C": {"easiest direction": {"r²SCAN": 4.0, "PBEsol": 3.3, "RPBE": 5.3, "spread": 2.0}, "perfect crystal": {"r²SCAN": 0.9, "PBEsol": -0.2, "RPBE": 2.4, "spread": 2.6}}}}, "structures": {"of": "As in place of Cu, with one Cu vacancy, at the boundary, relaxed in r²SCAN", "cell_A": [[5.0567, -8.3857, 0.0], [5.0567, 8.3857, 0.0], [0.0, 0.0, 24.0057]], "boundary_at_z_A": 12.0, "symbols": "Cu Cu Cu Cu Cu Cu Cu Cu Cu Cu Cu Cu Cu Cu Cu Cu Cu Cu Cu Cu Cu Cu Cu Cu Cu Cu Cu Cu Cu Cu Cu Cu Cu Cu Cu Cu Cu Cu Cu Cu Cu Cu Cu Cu Cu Cu Cu Cu Cu Cu Cu Cu Cu Cu Cu Cu Cu Cu Cu Cu Cu Cu Cu Cu Cu Cu Cu Cu Cu Cu Cu Cu Cu Cu Cu Cu Cu Cu Cu Cu Cu Cu Cu Cu Cu Cu Cu Cu Cu Cu Cu Cu Cu Cu Cu Cu Cu Cu Cu Cu Cu Cu Cu Cu Cu Cu Cu Cu Cu Cu Cu Cu Cu Cu Cu Cu Cu Cu Cu Cu Cu Cu Cu Cu Cu Cu Cu Cu Cu Cu Cu Cu Cu Cu Cu Cu Cu Cu Cu Cu Cu Cu Cu Cu Cu Cu Cu Cu Cu Cu Cu Cu Cu Cu Cu Cu Cu Cu Cu Cu Cu Cu Cu Cu Cu Cu Cu Cu Cu Cu Cu Cu Cu Cu As", "lowest_form_A": [[3.16, 2.12, 0.0], [1.9, 0.2, 1.2], [1.9, 0.2, 22.81], [5.69, 2.12, 0.0], [4.42, 0.2, 1.2], [4.42, 0.2, 22.81], [6.95, 6.31, 0.0], [5.69, 4.39, 1.2], [5.69, 4.39, 22.81], [6.95, -2.08, 0.0], [5.69, -4.0, 1.2], [5.69, -4.0, 22.81], [8.22, 2.12, 0.0], [6.95, 0.2, 1.2], [6.95, 0.2, 22.81], [9.48, 6.31, 0.0], [8.22, 4.39, 1.2], [8.22, 4.39, 22.81], [9.48, -2.08, 0.0], [8.22, -4.0, 1.2], [8.22, -4.0, 22.81], [10.75, 2.12, 0.0], [9.48, 0.2, 1.2], [9.48, 0.2, 22.81], [1.9, 2.47, 2.21], [0.63, 0.57, 3.33], [3.17, 2.85, 4.38], [1.91, 0.95, 5.47], [1.9, 3.23, 6.54], [0.64, 1.32, 7.62], [3.21, 3.61, 8.69], [1.92, 1.69, 9.79], [0.62, 2.02, 12.02], [1.92, 3.97, 13.18], [1.91, 1.71, 14.22], [3.19, 3.62, 15.29], [0.65, 1.33, 16.38], [1.92, 3.24, 17.47], [1.91, 0.95, 18.53], [3.17, 2.85, 19.63], [0.64, 0.57, 20.68], [1.9, 2.47, 21.8], [4.43, 2.47, 2.2], [3.17, 0.57, 3.33], [5.69, 2.85, 4.38], [4.43, 0.95, 5.48], [4.43, 3.24, 6.54], [3.18, 1.34, 7.64], [5.69, 3.62, 8.71], [4.46, 1.73, 9.82], [3.19, 2.02, 12.02], [4.49, 4.0, 13.06], [4.45, 1.73, 14.18], [5.7, 3.62, 15.3], [3.18, 1.34, 16.37], [4.44, 3.24, 17.46], [4.43, 0.95, 18.53], [5.69, 2.85, 19.63], [3.16, 0.57, 20.68], [4.43, 2.47, 21.8], [5.69, 6.66, 2.2], [4.43, 4.76, 3.32], [6.96, 7.04, 4.37], [5.7, 5.14, 5.47], [5.7, 7.43, 6.52], [4.44, 5.52, 7.63], [6.97, 7.8, 8.67], [5.69, 5.88, 9.81], [5.71, 8.17, 10.8], [4.46, 6.31, 12.01], [5.72, 8.18, 13.21], [5.7, 5.89, 14.19], [6.97, 7.8, 15.34], [4.44, 5.53, 16.38], [5.7, 7.43, 17.48], [5.7, 5.14, 18.54], [6.96, 7.04, 19.63], [4.43, 4.76, 20.68], [5.69, 6.66, 21.8], [5.69, -1.72, 2.2], [4.43, -3.62, 3.33], [6.96, -1.34, 4.38], [5.69, -3.24, 5.48], [5.7, -0.95, 6.54], [4.43, -2.86, 7.63], [6.96, -0.57, 8.68], [5.68, -2.45, 9.8], [5.7, -0.2, 10.81], [4.43, -2.1, 12.02], [5.71, -0.21, 13.21], [5.71, -2.48, 14.21], [6.98, -0.58, 15.33], [4.44, -2.86, 16.38], [5.7, -0.96, 17.47], [5.7, -3.24, 18.53], [6.96, -1.34, 19.63], [4.43, -3.62, 20.68], [5.69, -1.72, 21.8], [6.95, 2.47, 2.21], [5.69, 0.57, 3.33], [8.22, 2.85, 4.38], [6.96, 0.96, 5.48], [6.96, 3.24, 6.53], [5.7, 1.35, 7.64], [8.21, 3.62, 8.69], [6.96, 1.72, 9.8], [6.92, 3.98, 10.82], [5.72, 2.05, 12.0], [6.98, 3.98, 13.2], [6.98, 1.71, 14.22], [8.23, 3.61, 15.34], [5.7, 1.34, 16.37], [6.96, 3.24, 17.47], [6.96, 0.95, 18.53], [8.22, 2.85, 19.63], [5.69, 0.57, 20.68], [6.95, 2.47, 21.8], [8.22, 6.66, 2.2], [6.96, 4.76, 3.32], [9.49, 7.04, 4.38], [8.22, 5.15, 5.48], [8.22, 7.43, 6.53], [6.95, 5.53, 7.63], [9.49, 7.81, 8.68], [8.21, 5.9, 9.81], [8.24, 8.18, 10.81], [6.97, 6.24, 12.01], [8.23, 8.18, 13.21], [8.24, 5.91, 14.22], [9.5, 7.81, 15.33], [6.96, 5.52, 16.38], [8.23, 7.43, 17.48], [8.23, 5.14, 18.53], [9.49, 7.04, 19.63], [6.96, 4.76, 20.68], [8.22, 6.66, 21.8], [8.22, -1.72, 2.2], [6.95, -3.62, 3.33], [9.49, -1.34, 4.37], [8.23, -3.24, 5.47], [8.23, -0.95, 6.53], [6.97, -2.85, 7.61], [9.49, -0.59, 8.68], [8.26, -2.48, 9.8], [8.23, -0.21, 10.81], [6.98, -2.08, 12.02], [8.24, -0.2, 13.2], [8.25, -2.49, 14.19], [9.5, -0.58, 15.34], [6.98, -2.86, 16.37], [8.23, -0.96, 17.48], [8.23, -3.24, 18.54], [9.49, -1.34, 19.63], [6.96, -3.62, 20.68], [8.22, -1.72, 21.8], [9.48, 2.47, 2.2], [8.22, 0.57, 3.33], [10.75, 2.85, 4.38], [9.49, 0.95, 5.47], [9.49, 3.24, 6.54], [8.23, 1.34, 7.63], [10.74, 3.61, 8.67], [9.48, 1.7, 9.8], [9.48, 3.98, 10.82], [8.23, 2.07, 12.0], [9.49, 3.99, 13.22], [9.5, 1.71, 14.22], [10.77, 3.61, 15.32], [8.24, 1.33, 16.38], [9.5, 3.24, 17.48], [9.49, 0.95, 18.54], [10.76, 2.85, 19.63], [8.22, 0.57, 20.68], [9.48, 2.47, 21.8], [1.98, 4.0, 10.8]], "top_of_the_easiest_route_A": [[3.16, 2.12, 0.0], [1.9, 0.2, 1.2], [1.9, 0.2, 22.81], [5.69, 2.12, 0.0], [4.42, 0.2, 1.2], [4.42, 0.2, 22.81], [6.95, 6.31, 0.0], [5.69, 4.39, 1.2], [5.69, 4.39, 22.81], [6.95, -2.08, 0.0], [5.69, -4.0, 1.2], [5.69, -4.0, 22.81], [8.22, 2.12, 0.0], [6.95, 0.2, 1.2], [6.95, 0.2, 22.81], [9.48, 6.31, 0.0], [8.22, 4.39, 1.2], [8.22, 4.39, 22.81], [9.48, -2.08, 0.0], [8.22, -4.0, 1.2], [8.22, -4.0, 22.81], [10.75, 2.12, 0.0], [9.48, 0.2, 1.2], [9.48, 0.2, 22.81], [1.9, 2.47, 2.21], [0.64, 0.56, 3.33], [3.17, 2.84, 4.38], [1.91, 0.94, 5.47], [1.92, 3.22, 6.54], [0.64, 1.3, 7.62], [3.2, 3.59, 8.72], [1.91, 1.65, 9.78], [0.64, 2.02, 12.02], [3.06, 3.99, 13.03], [1.94, 1.8, 14.17], [3.18, 3.66, 15.38], [0.66, 1.37, 16.37], [1.9, 3.25, 17.49], [1.91, 0.97, 18.53], [3.16, 2.86, 19.64], [0.64, 0.58, 20.68], [1.89, 2.47, 21.8], [4.43, 2.47, 2.2], [3.17, 0.56, 3.33], [5.7, 2.84, 4.38], [4.44, 0.94, 5.47], [4.44, 3.22, 6.56], [3.18, 1.31, 7.63], [5.71, 3.6, 8.71], [4.47, 1.66, 9.79], [4.53, 3.94, 10.96], [3.23, 1.85, 11.94], [4.43, 1.82, 14.15], [5.68, 3.65, 15.32], [3.18, 1.36, 16.36], [4.44, 3.25, 17.49], [4.43, 0.97, 18.53], [5.7, 2.86, 19.64], [3.16, 0.58, 20.68], [4.42, 2.47, 21.8], [5.69, 6.66, 2.2], [4.43, 4.75, 3.33], [6.97, 7.03, 4.37], [5.7, 5.13, 5.47], [5.71, 7.41, 6.53], [4.45, 5.51, 7.64], [6.97, 7.77, 8.67], [5.71, 5.86, 9.83], [5.71, 8.14, 10.82], [4.44, 6.24, 12.07], [5.72, 8.19, 13.22], [5.68, 5.9, 14.22], [6.97, 7.83, 15.34], [4.44, 5.55, 16.41], [5.71, 7.45, 17.49], [5.7, 5.16, 18.55], [6.96, 7.05, 19.64], [4.43, 4.77, 20.68], [5.69, 6.67, 21.8], [5.69, -1.72, 2.2], [4.43, -3.63, 3.33], [6.97, -1.35, 4.38], [5.71, -3.26, 5.47], [5.71, -0.97, 6.53], [4.45, -2.88, 7.63], [6.98, -0.6, 8.69], [5.71, -2.49, 9.81], [5.72, -0.24, 10.82], [4.44, -2.12, 12.03], [5.7, -0.2, 13.22], [5.72, -2.49, 14.21], [6.95, -0.55, 15.36], [4.44, -2.85, 16.37], [5.69, -0.94, 17.48], [5.69, -3.23, 18.54], [6.96, -1.33, 19.64], [4.42, -3.62, 20.68], [5.69, -1.72, 21.8], [6.96, 2.47, 2.2], [5.7, 0.56, 3.33], [8.23, 2.84, 4.38], [6.97, 0.94, 5.47], [6.97, 3.22, 6.54], [5.72, 1.32, 7.63], [8.24, 3.59, 8.67], [6.98, 1.69, 9.8], [7.0, 3.96, 10.82], [5.74, 2.02, 12.0], [6.88, 3.98, 13.2], [6.96, 1.72, 14.22], [8.22, 3.63, 15.32], [5.68, 1.37, 16.36], [6.96, 3.25, 17.47], [6.96, 0.96, 18.53], [8.22, 2.86, 19.63], [5.69, 0.57, 20.68], [6.96, 2.47, 21.8], [8.22, 6.66, 2.2], [6.96, 4.75, 3.33], [9.49, 7.03, 4.37], [8.23, 5.13, 5.47], [8.24, 7.41, 6.53], [6.97, 5.5, 7.63], [9.51, 7.78, 8.67], [8.24, 5.86, 9.79], [8.24, 8.09, 10.78], [6.96, 6.23, 12.02], [8.22, 8.16, 13.21], [8.22, 5.9, 14.21], [9.49, 7.83, 15.33], [6.96, 5.54, 16.38], [8.23, 7.44, 17.47], [8.23, 5.16, 18.53], [9.48, 7.06, 19.64], [6.96, 4.77, 20.68], [8.22, 6.67, 21.8], [8.22, -1.72, 2.2], [6.96, -3.63, 3.33], [9.49, -1.35, 4.37], [8.24, -3.26, 5.47], [8.24, -0.97, 6.53], [6.98, -2.87, 7.62], [9.5, -0.61, 8.69], [8.27, -2.51, 9.83], [8.24, -0.23, 10.83], [6.98, -2.12, 12.07], [8.24, -0.19, 13.22], [8.24, -2.4, 14.3], [9.51, -0.54, 15.36], [6.96, -2.84, 16.4], [8.23, -0.94, 17.49], [8.22, -3.23, 18.55], [9.49, -1.33, 19.64], [6.95, -3.62, 20.68], [8.22, -1.72, 21.8], [9.48, 2.47, 2.2], [8.22, 0.56, 3.33], [10.76, 2.84, 4.38], [9.5, 0.94, 5.47], [9.5, 3.22, 6.53], [8.24, 1.31, 7.63], [10.76, 3.59, 8.66], [9.49, 1.67, 9.8], [9.48, 3.96, 10.82], [8.24, 2.06, 12.02], [9.47, 3.99, 13.21], [9.51, 1.73, 14.22], [10.79, 3.64, 15.29], [8.23, 1.35, 16.38], [9.49, 3.25, 17.46], [9.49, 0.97, 18.53], [10.75, 2.86, 19.63], [8.22, 0.58, 20.68], [9.48, 2.47, 21.8], [1.9, 3.94, 10.9]]}, "run_times": ["search for forms and paths on the learned potential PET-MAD, 12 runs (107 to 176 atoms): 2 to 4,017 s each on 8 vCPUs (AMD EPYC, Intel Xeon).", "search for forms and paths on the learned potential PET-MAD, 2 runs (175 to 177 atoms): 775 to 2,136 s each on 16 vCPUs (Intel Xeon).", "force constants on the learned potential PET-MAD, from which DFT's optimiser starts, 11 runs (175 to 176 atoms): 66 to 206 s each on 8 vCPUs (AMD EPYC, Intel Xeon).", "r²SCAN relaxations of forms, paths and saddles in the DFT code, 12 runs (175 to 176 atoms): 11 to 73 s each on one H100.", "r²SCAN single point, with a search for lower electronic states, in the DFT code, 17 runs (175 to 176 atoms): 58 to 77 s each on one H100.", "PBEsol stresses of the perfect crystal, for its lattice, in the DFT code (1 atoms): 4 s on 16 vCPUs (AMD EPYC).", "PBEsol single point, with a search for lower electronic states, in the DFT code, 7 runs (175 to 176 atoms): 27 to 31 s each on one H100.", "RPBE stresses of the perfect crystal, for its lattice, in the DFT code (1 atoms): 5 s on 16 vCPUs (AMD EPYC).", "RPBE single point, with a search for lower electronic states, in the DFT code, 7 runs (175 to 176 atoms): 28 to 34 s each on one H100.", "r²SCAN single point, with a search for lower electronic states, in the DFT code, 2 runs (108 to 176 atoms): 371 to 789 s each on 16 vCPUs (AMD EPYC).", "PBEsol single point, with a search for lower electronic states, in the DFT code (176 atoms): 521 s on 16 vCPUs (AMD EPYC).", "RPBE single point, with a search for lower electronic states, in the DFT code (176 atoms): 469 s on 16 vCPUs (AMD EPYC).", "r²SCAN relaxations of forms, paths and saddles in the DFT code, 4 runs (107 to 108 atoms): 166 to 436 s each on 8 vCPUs (AMD EPYC, Intel Xeon).", "r²SCAN single point, with a search for lower electronic states, in the DFT code, 4 runs (107 to 108 atoms): 34 to 37 s each on one H200.", "PBEsol single point, with a search for lower electronic states, in the DFT code, 4 runs (107 to 108 atoms): 311 to 528 s each on 8 vCPUs (AMD EPYC).", "RPBE single point, with a search for lower electronic states, in the DFT code, 4 runs (107 to 108 atoms): 339 to 693 s each on 8 vCPUs (AMD EPYC)."]}